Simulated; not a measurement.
{"series": "Ions by the loss of X from CF2IX, in the gas", "what_changes": "the ligand X", "about": "These values are gathered from the members' own records, and the series may have further members that aren't given here. A pair of members is compared in the methods that have both. The methods disagree on it if two put it in opposite orders, each by more than any stated margin, and it's otherwise too close to tell if one is within that margin. Signs are counted likewise. A percentage is null where the mean size is within the margin. Agreement between methods doesn't show that they're right.", "quantities": [{"quantity": "the threshold at 0 K of dissociative attachment, with the electron on what is lost, in eV", "methods_and_checks": ["A threshold is the least energy that an electron has to bring for the parts at rest, with no barrier or resonance calculated, and a negative one means that the step gives out energy. Single points in PySCF, in a triple-zeta basis with diffuse functions (quadruple zeta for CCSD(T)), on ωB97X-D3(BJ) structures, with a shared spin–orbit shift and, unless the value is vertical, zero-point energy. A member may never have been made. Each ion has the lowest form that any start reached. Other isomers weren't searched for, and may lie lower. Thresholds of attachment aren't checked against measurements."], "members": [{"member": "e⁻ + CHF2I → CF2I + H⁻ (X = H)", "ωB97M-V": 3.41, "PBE0-D3(BJ)": 3.41, "r²SCAN-D4": 3.25, "B2GP-PLYP-D3(BJ)": 3.57, "CCSD(T)": 3.46}, {"member": "e⁻ + CF2ClI → CF2I + Cl⁻ (X = Cl)", "ωB97M-V": -0.16, "PBE0-D3(BJ)": -0.23, "r²SCAN-D4": -0.34, "B2GP-PLYP-D3(BJ)": -0.24, "CCSD(T)": -0.17}, {"member": "e⁻ + CF2BrI → CF2I + Br⁻ (X = Br)", "ωB97M-V": -0.57, "PBE0-D3(BJ)": -0.65, "r²SCAN-D4": -0.75, "B2GP-PLYP-D3(BJ)": -0.63, "CCSD(T)": -0.59}], "agreement": {"margin": 0.05, "all methods": {"on_each_member's_sign": {"agree": 3, "disagree": 0}, "on_each_pair's_order": {"agree": 3, "disagree": 0}}, "PBE0-D3(BJ) against ωB97M-V": {"on_each_member's_sign": {"agree": 3, "disagree": 0}, "on_each_pair's_order": {"agree": 3, "disagree": 0}, "mean_difference": -0.05, "mean_absolute_difference_as_percent_of_the_mean_size": 3.6, "mean_absolute_difference_in_changes_between_members_as_percent_of_their_mean_size": 2.0}, "r²SCAN-D4 against ωB97M-V": {"on_each_member's_sign": {"agree": 3, "disagree": 0}, "on_each_pair's_order": {"agree": 3, "disagree": 0}, "mean_difference": -0.173, "mean_absolute_difference_as_percent_of_the_mean_size": 12.6, "mean_absolute_difference_in_changes_between_members_as_percent_of_their_mean_size": 0.5}, "B2GP-PLYP-D3(BJ) against ωB97M-V": {"on_each_member's_sign": {"agree": 3, "disagree": 0}, "on_each_pair's_order": {"agree": 3, "disagree": 0}, "mean_difference": 0.00667, "mean_absolute_difference_as_percent_of_the_mean_size": 7.2, "mean_absolute_difference_in_changes_between_members_as_percent_of_their_mean_size": 6.0}, "CCSD(T) against ωB97M-V": {"on_each_member's_sign": {"agree": 3, "disagree": 0}, "on_each_pair's_order": {"agree": 3, "disagree": 0}, "mean_difference": 0.00667, "mean_absolute_difference_as_percent_of_the_mean_size": 1.9, "mean_absolute_difference_in_changes_between_members_as_percent_of_their_mean_size": 1.8}}}, {"quantity": "the threshold at 0 K of dissociative ionisation, in eV", "methods_and_checks": ["A threshold is the least energy that an electron has to bring for the parts at rest, with no barrier or resonance calculated, and a negative one means that the step gives out energy. Single points in PySCF, in a triple-zeta basis with diffuse functions (quadruple zeta for CCSD(T)), on ωB97X-D3(BJ) structures, with a shared spin–orbit shift and, unless the value is vertical, zero-point energy. A member may never have been made. Each ion has the lowest form that any start reached. Other isomers weren't searched for, and may lie lower. The check that follows covers only the members that are marked as within it. On 16 measured thresholds of dissociative ionisation (of halomethanes, three hydrides and three carbonyls), ωB97M-V is off by a mean of 0.25 eV (2.1%), which passes the limit of 3% that was set beforehand, as do its trends."], "members": [{"member": "e⁻ + CHF2I → CF2I⁺ + H + 2 e⁻ (X = H)", "note": "It's within the check.", "ωB97M-V": 12.19, "PBE0-D3(BJ)": 12.14, "r²SCAN-D4": 12.1, "B2GP-PLYP-D3(BJ)": 12.16, "CCSD(T)": 12.26}, {"member": "e⁻ + CF2ClI → CF2I⁺ + Cl + 2 e⁻ (X = Cl)", "note": "It's within the check.", "ωB97M-V": 11.45, "PBE0-D3(BJ)": 11.44, "r²SCAN-D4": 11.4, "B2GP-PLYP-D3(BJ)": 11.35, "CCSD(T)": 11.43}, {"member": "e⁻ + CF2BrI → CF2I⁺ + Br + 2 e⁻ (X = Br)", "note": "It's within the check.", "ωB97M-V": 10.68, "PBE0-D3(BJ)": 10.76, "r²SCAN-D4": 10.75, "B2GP-PLYP-D3(BJ)": 10.69, "CCSD(T)": 10.74}], "agreement": {"margin": 0.05, "all methods": {"on_each_member's_sign": {"agree": 3, "disagree": 0}, "on_each_pair's_order": {"agree": 3, "disagree": 0}}, "PBE0-D3(BJ) against ωB97M-V": {"on_each_member's_sign": {"agree": 3, "disagree": 0}, "on_each_pair's_order": {"agree": 3, "disagree": 0}, "mean_difference": 0.00667, "mean_absolute_difference_as_percent_of_the_mean_size": 0.4, "mean_absolute_difference_in_changes_between_members_as_percent_of_their_mean_size": 8.6}, "r²SCAN-D4 against ωB97M-V": {"on_each_member's_sign": {"agree": 3, "disagree": 0}, "on_each_pair's_order": {"agree": 3, "disagree": 0}, "mean_difference": -0.0233, "mean_absolute_difference_as_percent_of_the_mean_size": 0.6, "mean_absolute_difference_in_changes_between_members_as_percent_of_their_mean_size": 10.6}, "B2GP-PLYP-D3(BJ) against ωB97M-V": {"on_each_member's_sign": {"agree": 3, "disagree": 0}, "on_each_pair's_order": {"agree": 3, "disagree": 0}, "mean_difference": -0.04, "mean_absolute_difference_as_percent_of_the_mean_size": 0.4, "mean_absolute_difference_in_changes_between_members_as_percent_of_their_mean_size": 7.3}, "CCSD(T) against ωB97M-V": {"on_each_member's_sign": {"agree": 3, "disagree": 0}, "on_each_pair's_order": {"agree": 3, "disagree": 0}, "mean_difference": 0.0367, "mean_absolute_difference_as_percent_of_the_mean_size": 0.4, "mean_absolute_difference_in_changes_between_members_as_percent_of_their_mean_size": 6.0}}}, {"quantity": "the threshold at 0 K of dissociative attachment, with the electron on what remains, in eV", "methods_and_checks": ["A threshold is the least energy that an electron has to bring for the parts at rest, with no barrier or resonance calculated, and a negative one means that the step gives out energy. Single points in PySCF, in a triple-zeta basis with diffuse functions (quadruple zeta for CCSD(T)), on ωB97X-D3(BJ) structures, with a shared spin–orbit shift and, unless the value is vertical, zero-point energy. A member may never have been made. Each ion has the lowest form that any start reached. Other isomers weren't searched for, and may lie lower. Thresholds of attachment aren't checked against measurements."], "members": [{"member": "e⁻ + CHF2I → CF2I⁻ + H (X = H)", "ωB97M-V": 1.62, "PBE0-D3(BJ)": 1.74, "r²SCAN-D4": 1.63, "B2GP-PLYP-D3(BJ)": 1.71, "CCSD(T)": 1.69}, {"member": "e⁻ + CF2ClI → CF2I⁻ + Cl (X = Cl)", "ωB97M-V": 0.88, "PBE0-D3(BJ)": 1.04, "r²SCAN-D4": 0.93, "B2GP-PLYP-D3(BJ)": 0.89, "CCSD(T)": 0.86}, {"member": "e⁻ + CF2BrI → CF2I⁻ + Br (X = Br)", "ωB97M-V": 0.11, "PBE0-D3(BJ)": 0.36, "r²SCAN-D4": 0.28, "B2GP-PLYP-D3(BJ)": 0.23, "CCSD(T)": 0.17}], "agreement": {"margin": 0.05, "all methods": {"on_each_member's_sign": {"agree": 3, "disagree": 0}, "on_each_pair's_order": {"agree": 3, "disagree": 0}}, "PBE0-D3(BJ) against ωB97M-V": {"on_each_member's_sign": {"agree": 3, "disagree": 0}, "on_each_pair's_order": {"agree": 3, "disagree": 0}, "mean_difference": 0.177, "mean_absolute_difference_as_percent_of_the_mean_size": 20.3, "mean_absolute_difference_in_changes_between_members_as_percent_of_their_mean_size": 8.6}, "r²SCAN-D4 against ωB97M-V": {"on_each_member's_sign": {"agree": 3, "disagree": 0}, "on_each_pair's_order": {"agree": 3, "disagree": 0}, "mean_difference": 0.0767, "mean_absolute_difference_as_percent_of_the_mean_size": 8.8, "mean_absolute_difference_in_changes_between_members_as_percent_of_their_mean_size": 10.6}, "B2GP-PLYP-D3(BJ) against ωB97M-V": {"on_each_member's_sign": {"agree": 3, "disagree": 0}, "on_each_pair's_order": {"agree": 3, "disagree": 0}, "mean_difference": 0.0733, "mean_absolute_difference_as_percent_of_the_mean_size": 8.4, "mean_absolute_difference_in_changes_between_members_as_percent_of_their_mean_size": 7.3}, "CCSD(T) against ωB97M-V": {"on_each_member's_sign": {"agree": 3, "disagree": 0}, "on_each_pair's_order": {"agree": 3, "disagree": 0}, "mean_difference": 0.0367, "mean_absolute_difference_as_percent_of_the_mean_size": 5.7, "mean_absolute_difference_in_changes_between_members_as_percent_of_their_mean_size": 6.0}}}]}